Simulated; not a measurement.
{"formula": "GeAs4Se8", "space_group": "F-43m", "property": "band gap under pressure", "method": {"name": "r²SCAN+rVV10, from cells of slightly less and more volume with the shape and atoms relaxed, at 0 K", "program": "dft", "known_error": "In our tests of r²SCAN on nine mostly stiff crystals without moments, the gap's dE/d ln V was on average 1.0 eV from the measured one and its dE/dP 7 meV per GPa, though a soft crystal's error per GPa can be many times that."}, "caution": "Some of these results are doubtful; see the notes after them.", "structure": {"cell": {"a": 10.975}, "sites": [["Ge", "4a", 0, 0, 0], ["As", "16e", 0.3858, 0.3858, 0.3858], ["Se", "16e", 0.1243, 0.1243, 0.1243], ["Se", "16e", 0.6191, 0.6191, 0.6191]], "relaxed_in": "r²SCAN+rVV10", "starting_structure": "a calculated one from the Open Quantum Materials Database"}, "values": {"gap_slope_with_pressure_meV_per_GPa": -11.0, "gap_slope_with_log_volume_eV": 0.44, "least_direct_gap_slope_with_log_volume_eV": -0.03, "hydrostatic_bulk_modulus_GPa": 40.2}, "ground_state": {"method": "r²SCAN+rVV10", "program": "dft", "energy_above_hull_meV_per_atom": 47, "band_gap_eV": 0.55, "magnetic_order": "none"}, "notes_on_the_results": {"notes": ["With 2% less and more volume (steps of 0.02 in ln V), and the shape and atoms relaxed, the pressure changes by +0.84 and −0.77 GPa, which is a bulk modulus of 40.2 GPa.", "The r²SCAN+rVV10 gap changes by −10 meV when squeezed and by +8 meV when stretched, so dE/d ln V is 0.44 eV and dE/dP is −11.0 meV per GPa.", "The least direct gap changes by −1 meV when squeezed and by −2 meV when stretched, so its dE/d ln V is −0.03 eV and its dE/dP is 0.7 meV per GPa. The two sides differ, so that slope is rough.", "A slope of under 1 eV in the volume is within the method's error, so even its sign is unsure.", "The remaining notes are on the crystal's structure and ground state.", "At its size, the gap in r²SCAN+rVV10 is typically 20 to 40% too narrow, by our tests, and can be under half the real one."]}, "run_times": {"this_property": ["r²SCAN+rVV10 relaxation in a fixed cell, 3 runs (13 atoms, 5×5×5 k-mesh): from 10 s (3 steps) to 20 s (5 steps) on 16 vCPUs (AMD EPYC), summing to 44 s.", "r²SCAN+rVV10 single point with band energies, 3 runs (13 atoms, 4×4×4 k-mesh): from 12 s (bands at 9 k-points) to 13 s (bands at 10 k-points) on 4 vCPUs (AMD EPYC), summing to 38 s.", "Together these used 14 vCPU-minutes."]}}